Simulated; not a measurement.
{"property": "adsorption energy beyond DFT", "adsorbate": "O", "adsorbate_name": "oxygen atom", "adsorbate_formula": "O", "surface": "bare cubic TaN(100), distorted", "series": ["Adsorption of single atoms on bare cubic TaN(100), distorted, changing the element", "Adsorption of OHx on bare cubic TaN(100), distorted, changing the number of H", "Adsorption of O on the bare (100) faces of cubic nitrides and carbides, changing the compound"], "definition": "The energy of the slab with one adsorbate, less those of the relaxed clean slab and the free adsorbate, so that a negative one means binding. It has no zero-point, thermal or spin–orbit term.", "slab": "The slab was cut from the bulk crystal, with 3 atomic layers. The lowest is held at the bulk's places. The best arrangements from annealing with the learned potential PET-MAD-S were at most 0.01 eV lower in DFT. Its cell has 48 Ta and 48 N, and one adsorbate on one side, which is 0.65 per nm².", "structures": "A value beyond DFT is from single points on r²SCAN+rVV10's lattice and structures, and not at its own minimum. The structure with the adsorbate is the lowest found in which it stays whole, from poses that learned potentials proposed. It is bonded to 2 Ta of the surface. Within the slab 4 Ta–N bonds opened.", "methods": {"RPA": "Exact exchange and the RPA's correlation on PBEsol's orbitals, with PAW, cutoffs of 570 eV for the orbitals and 200 eV for the response, and the DFT code's own corrections for that cutoff and for the mesh. It takes the whole slab, without spin, in a cell 20 Å high, with a shifted 2×2 mesh, and the free adsorbate in a box, spin-polarised, with 2 unpaired electrons. The slab has Fermi–Dirac smearing of 0.1 eV.", "the functionals": "Plane-wave PAW DFT, with a dipole correction and Gaussian smearing of 0.2 eV, extrapolated to none. r²SCAN+rVV10 relaxed the slabs at a cutoff of 570 eV with a Γ-centred 3×3 mesh. rev-vdW-DF2, vdW-DF2 and RPBE each relaxed the lowest structure and its references again, with no search of its own (so a looser form may be lower in it) and with the slab scaled to its own lattice, at 510 eV (570 for vdW-DF2). The free adsorbate is in a box, at Γ with 0.01 eV of smearing. The DFT code's cutoffs are the middle of a smooth edge, and its single points have its search for lower electronic states. The slab's runs have no spin, and that with the adsorbate was tested for a magnetic state."}, "known_errors": {"beyond DFT": "This sort of face and adsorbate is unchecked against measurements. In tests of convergence alone, a finer mesh or a higher response cutoff moved the RPA by 0.01 eV (1%) on average.", "the functionals": "Against 5 measured energies of small molecules on RuO₂, IrO₂ and TiN, r²SCAN+rVV10 failed our check. It missed them by 0.47 eV on average (41% of their mean), mostly binding too strongly. The other methods' errors in the energies were 31% in rev-vdW-DF2, 17% in vdW-DF2 and 36% in RPBE. Against the RPA on its own structures, on Cu, Ru, Mo and TiN, r²SCAN+rVV10 bound molecules more strongly by 0.42 eV on average (44%, in 38 cases), and atoms and radicals by 0.45 eV (12%, in 17). rev-vdW-DF2 did so by 21% and 13%. In 70 random cases, two searches that were at least as thorough as this one differed by over 0.05 eV in five (by up to 1.2 eV, or about 50%), and in a sixth only one of them found a minimum with the molecule whole. So a lower structure is missed in a few per cent or more. In 25 cases, 1.3 to 2 times the area moved the energy by 0.02 eV on average (1%), and 0.19 at most. On ten metallic faces two more held layers moved CO's and O's energies by 0.06 eV on average (2%), and by 0.13 at most. "}, "notes": ["Real cubic TaN has vacancies. This perfect, thin slab distorts, which lifts one top N in four and lowers the energy by about 0.17 eV for each top Ta. That pattern is this cell's, not a measured one, and an adsorbate can change it.", "The energies here count from a higher, metastable form."], "doubts": ["Some of these results are doubtful; see the notes after them."], "adsorption_energy_eV": {"RPA": -5.85, "r²SCAN+rVV10": -7.19, "rev-vdW-DF2": -6.86, "RPBE": -6.73}, "agreement": "All the methods agree on the sign.", "structure": {"about": "In Å, from the slab's nearest atom, with z along the outward normal.", "cell_ang": [[12.409, 0.0, 0.0], [0.0, 12.409, 0.0], [0.0, 0.0, 22.0]], "adsorbate": ["O -0.13 -1.47 1.26"], "nearest_atoms_of_the_slab": ["Ta 0.00 0.00 0.00", "Ta -0.15 -2.75 -0.20", "N -2.00 -0.76 -0.57", "N 1.77 -0.73 -0.57", "N 1.48 -3.92 -0.55", "N -0.15 -2.26 -2.10", "N -1.74 -3.97 -0.50", "N -0.13 0.55 -1.98", "Ta -3.45 -2.24 -0.84", "Ta 3.18 -2.42 -0.79", "Ta -0.11 -2.36 -5.03", "Ta -0.11 0.74 -5.03", "N -1.78 2.33 -0.61"]}, "notes_on_the_results": {"doubts": ["The RPA's value includes a correction of -0.23 eV for its mesh, which may be too coarse.", "With the adsorbate, r²SCAN+rVV10 has a magnetic state about 0.03 eV lower, which wasn't taken.", "An atom of the slab more than 5 Å from the adsorbate moved by 0.5 Å, so the value may depend on the size of the cell."]}, "run_times": ["the RPA on PBEsol's orbitals, in the DFT code, 2 runs (96 to 97 atoms): 348 to 545 s each on one H200.", "the RPA on PBEsol's orbitals, in the DFT code (1 atoms): 11 s on one H100."]}